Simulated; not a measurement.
{"formula": "AgAuIn", "space_group": "I4mm", "property": "relaxed structure and formation energy", "method": {"name": "r²SCAN", "program": "dft", "known_error": "On alloys and other crystals with few anions or none in our tests, it missed measured formation enthalpies by 0.05 eV per atom and volumes by 1.5% on average. Its competing phases and elements may have used any of our builds. Put on one zero, their energies agreed within 0.13 meV per atom in nine of ten, but about one magnetic run in fifty ended in another state."}, "notes": ["A learned potential took the relaxation's first steps, and DFT finished it. No distortion of lower symmetry was looked for, except any that an order of spins or orbitals brings, so the crystal may be unstable against one.", "The values with spin–orbit coupling rest on a further run, with no atom moved. All the others leave it out.", "The hull is built from a list of measured and predicted phases of these elements, in the same method. Most of those were relaxed by a learned potential and then loosely by DFT, which in a few left the potential's cell as it was.", "In our tests the cohesive energies of 22 transition metals missed by 0.4 eV per atom on average, and a compound carries its elements' errors in proportion.", "The states at the Fermi level are averaged over about 0.1 eV.", "The formation energy is relative to fcc Ag, fcc Au and tetragonal In.", "Our list of phases has no other structure of this formula, so none was compared."], "values": {"formation_energy_eV_per_atom": -0.13, "energy_above_hull_meV_per_atom": 63, "cohesive_energy_eV_per_atom": 3.03, "band_gap_eV": 0.0, "states_at_fermi_level_per_eV_per_atom": 0.28, "unenhanced_sommerfeld_coefficient_mJ_per_K2_per_mol_of_atoms": 0.67, "density_g_per_cm3": 12.06, "volume_Å3_per_atom": 19.27, "magnetic_order": "none", "formation_energy_with_spin_orbit_eV_per_atom": -0.129, "band_gap_with_spin_orbit_eV": 0.0, "states_at_fermi_level_with_spin_orbit_per_eV_per_atom": 0.29, "dimensions_of_bonding": 3, "is_polar": true, "nearest_neighbours_Å": {"Ag–In": 2.86, "Au–In": 2.89}, "neighbours": {"Ag": "5 In (1 at 2.86 and 4 at 2.97 Å) and 5 Au (1 at 2.92 and 4 at 2.95 Å)", "Au": "5 In (1 at 2.89 and 4 at 2.96 Å) and 5 Ag (1 at 2.92 and 4 at 2.95 Å)", "In": "5 Ag (1 at 2.86 and 4 at 2.97 Å) and 5 Au (1 at 2.89 and 4 at 2.96 Å)"}, "shortest_distances_of_other_pairs_Å": {"Ag–Ag": 3.65, "Au–Au": 3.65, "In–In": 3.65}, "lowest_mixture_of_other_formulas": [{"formula": "Ag3Au", "space_group": "Pm-3m", "share_of_atoms": 0.444, "formation_energy_eV_per_atom": -0.059, "structure_is_from": "the Materials Project"}, {"formula": "AuIn2", "space_group": "Fm-3m", "share_of_atoms": 0.333, "formation_energy_eV_per_atom": -0.312, "structure_is_from": "the Materials Project"}, {"formula": "AuIn", "space_group": "Cmcm", "share_of_atoms": 0.222, "formation_energy_eV_per_atom": -0.28, "structure_is_from": "our own calculations"}], "energy_above_that_mixture_meV_per_atom": 63}, "structure": {"cell": {"a": 3.65, "c": 8.675}, "sites": [["Ag", "2a", 0, 0, 0], ["Au", "2a", 0, 0, 0.3364], ["In", "2a", 0, 0, 0.6699]], "relaxed_in": "r²SCAN", "before_relaxation": {"source": "a calculated one from the Alexandria database", "space_group": "I4mm", "cell": {"a": 3.641, "c": 8.957}, "sites": [["Ag", "2a", 0, 0, 0], ["Au", "2a", 0, 0, 0.3377], ["In", "2a", 0, 0, 0.6703]]}}, "notes_on_the_results": {"notes": ["The relaxed crystal is itself among the listed phases, one from Alexandria.", "No lower state came from starting with parallel spins."]}, "run_times": {"relaxation_and_ground_state": ["The learned potential PET-MAD, first guess at the structure, which DFT may not use (3 atoms): 14 s on 4 vCPUs (AMD EPYC).", "r²SCAN single point, 4 runs (3 atoms): from 6 s (147 k-points, spin-polarised) to 8 s (512 k-points, spin-polarised, light settings) on 4 vCPUs, summing to 27 s.", "r²SCAN relaxation (3 atoms, 600 k-points, 5 steps): 12 s on 4 vCPUs (Intel Xeon).", "r²SCAN relaxation (3 atoms, 3,888 k-points, 6 steps): 14 s on 16 vCPUs (AMD EPYC).", "r²SCAN single point with band energies (3 atoms, 864 k-points, bands at 336 k-points): 19 s on 4 vCPUs (AMD EPYC).", "r²SCAN single point with density of states (3 atoms, 3,087 k-points): 23 s on 4 vCPUs (Intel Xeon).", "r²SCAN+SOC single point with density of states (3 atoms, 3,087 k-points): 27 s on 16 vCPUs (AMD EPYC).", "Together these used 17 vCPU-minutes."]}}